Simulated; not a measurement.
{"formula": "AlVO4", "space_group": "P-1", "property": "core-level shift in X-ray photoemission", "of": {"line": "V 2p", "reference": "vanadium, in space group 229"}, "method": {"name": "r²SCAN without spin–orbit coupling, with a core electron taken out of one atom in a supercell of 72 atoms, and the valence electrons relaxed (ΔSCF). Our own script subtracts the reference crystal's result", "program": "VASP 6.6.1, with our DFT code and pydefect 0.10.1 for a charged supercell's images", "known_error": "In our tests on 16 lines of oxides with a gap, 11 shifts were 0.4 to 1.5 eV above the measured ones, by 1.1 on average, and the others, which were Ti's and those of the narrow-gap Bi₂O₂Se, were up to 0.8 below them."}, "notes": ["The hole leaves the supercell charged. The screening part includes a correction of +0.59 eV for its periodic images, with the electrons' permittivity of 3.6 to 3.7 that our DFT code gives in r²SCAN.", "Counted from the valence band's top, as the known error's measurements of such crystals are too, a shift tells as much of that top as of the atom's charge. Counted from the Fermi level, as most spectra are, the line would lie higher by up to that top's real distance from the conduction band. The top is r²SCAN's, whose error differs between kinds of state, so a small shift between two crystals with unlike tops may be the functional's.", "The sites of V are numbered as the structure lists them, and a value without a site is the mean over its atoms.", "A positive shift is a higher binding energy than the reference's. The initial-state part is from the level's depth in the ground state, and the screening part is positive where the hole is screened less well than in the reference. Satellites, vibrations and surfaces are left out.", "The level's depth is from the crystal's own cell, and the screening part from two runs of the supercell with the same settings, with the hole and without. There the hole's atom is a species of its own, and the others may have softer PAW files.", "The reference was calculated at its measured structure.", "The remaining notes are on the crystal's structure and ground state.", "In our tests on thirteen oxides of pentavalent V, the gap in r²SCAN was from 13% narrower than the measured one to 30% wider, and more often wider."], "structure": {"cell": {"a": 6.523, "b": 7.744, "c": 9.119, "alpha": 96.2, "beta": 107.21, "gamma": 101.43}, "sites": [["Al", "2i", 0.0372, 0.1926, 0.4924], ["Al", "2i", 0.251, 0.8004, 0.0918], ["Al", "2i", 0.4609, 0.383, 0.7102], ["V", "2i", 0.0029, 0.4963, 0.7553], ["V", "2i", 0.196, 0.1003, 0.8439], ["V", "2i", 0.4832, 0.1997, 0.3751], ["O", "2i", 0.0425, 0.2006, 0.9255], ["O", "2i", 0.0493, 0.0233, 0.6427], ["O", "2i", 0.0493, 0.349, 0.3521], ["O", "2i", 0.1553, 0.3685, 0.6741], ["O", "2i", 0.1594, 0.5977, 0.9319], ["O", "2i", 0.2486, 0.6354, 0.2365], ["O", "2i", 0.2528, 0.7971, 0.5326], ["O", "2i", 0.2578, 0.9351, 0.9343], ["O", "2i", 0.3546, 0.2267, 0.5239], ["O", "2i", 0.3583, 0.0093, 0.2461], ["O", "2i", 0.4563, 0.2428, 0.8612], ["O", "2i", 0.4778, 0.3818, 0.2851]], "relaxed_in": "r²SCAN", "starting_structure": "a calculated one from the Materials Project"}, "values": {"binding_energy_from_the_valence_band_top_eV": 514.72, "binding_energy_shift_eV": 2.62, "initial_state_part_eV": 0.47, "screening_part_eV": 2.15, "binding_energy_from_the_valence_band_top_by_site_eV": {"V1": 514.71, "V2": 514.77, "V3": 514.67}, "binding_energy_shift_by_site_eV": {"V1": 2.61, "V2": 2.67, "V3": 2.57}, "initial_state_part_by_site_eV": {"V1": 0.46, "V2": 0.56, "V3": 0.39}, "screening_part_by_site_eV": {"V1": 2.15, "V2": 2.11, "V3": 2.18}, "counted_from": "the valence band's top", "reference_counted_from": "the Fermi level"}, "ground_state": {"method": "r²SCAN", "program": "our DFT code", "energy_above_hull_meV_per_atom": 0, "magnetic_order": "none"}, "run_times": {"this_property": ["Our DFT code, r²SCAN DFPT permittivity and Born charges with their ground state (36 atoms, 24 k-points): 3.9 min on 16 vCPUs (Intel Xeon).", "pydefect, image-charge correction: 2 s on 4 vCPUs (Intel Xeon).", "Its runs, timed or not, include those on its reference."]}}